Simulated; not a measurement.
{"material": "amorphous SiO₂/largely crystalline HfO₂ with an oxide layer of 75% Al and 25% La", "family": "dipole layers between amorphous silica and largely crystalline hafnia", "design": {"dopant": "Al", "codopant": "La", "share": 25}, "added_cations_1e14_per_cm2": {"Al": 5.44, "La": 1.81}, "method": "Learned potentials made this structure. NEP89 quenched the two films, and PET-MAD relaxed them, and then, with every mass set to 25 u, melted the middle of the stack at 5000 K, held it at 3200 K for 4.5 ps, cooled it to 1400 K in 9 ps and then to 100 K, and relaxed it. r²SCAN at 500 eV (PAW, Γ point, dipole correction) then relaxed it for up to 12 steps, towards 0.12 eV/Å. Atoms tagged 0 stayed where the potentials put them, and those tagged 2 moved as one body. The undoped stacks' and crystalline oxides' values were calculated beforehand in the DFT code, with the same PAW files. A threshold shift is the vacuum step of a blank, which is the same stack with a layer of HfO₂, less this stack's.", "check_against_measurements": "This method missed its check: for six elements, differences between mean shifts were 0.32 V off, where 0.25 was allowed and predicting no change gives 0.44. That supports a large change's direction, and not its size. The other quantities are unchecked. Measured with Al alone, in other stacks: +40 mV for each 10¹⁴/cm² (Suarez-Segovia et al., IEEE Electron Device Letters), and +0.12 V for 0.56 nm of its oxide (Zheng et al., IEEE Transactions on Electron Devices, 2022).", "limits": "There is no silicon channel, gate metal or fixed charge, and the layer was put at the interface by hand. The potentials have no explicit long-range electrostatics. PET-MAD's energies favour large dipoles more than r²SCAN's do, so it probably exaggerates differences between layers. The slab's free faces can set its gap. The melt's height is fixed by an assumed volume for each oxide, which the added thickness mostly repeats.", "note": "This is one small glass. Its step scatters from glass to glass by 0.6 to 1.2 V, depending on the layer, so only the mean of many is a prediction. A state's shares are as the DFT code divides it among the atoms, and another division would give other shares.", "zero_of_the_shifts": "The blank only adds HfO₂ to HfO₂, which should shift nothing, yet its vacuum step lies 0.26 ± 0.05 V from that of the stack with no layer, for an unknown cause. So the zero of these shifts is unsure by about that much, and those from the blank were mostly more negative than the measured ones. This layer's mean shift is negative from the blank and positive from the stack with no layer, so the calculation doesn't show which way it moves a threshold.", "threshold_shift_of_all_cells_V": {"mean": -0.22, "standard_error": 0.081, "cells": 126, "mean_from_the_stack_with_no_layer": 0.052}, "r2SCAN": {"vacuum_step_hafnia_less_silica_eV": -1.093, "slab_gap_eV": 4.008, "highest_filled_state_shares": {"O": 0.96, "Si": 0.0, "Hf": 0.04, "Al": 0.0, "La": 0.0}, "lowest_empty_state_shares": {"O": 0.46, "Si": 0.0, "Hf": 0.51, "Al": 0.02, "La": 0.01}, "threshold_shift_V": -0.302, "largest_force_left_eV_per_angstrom": 0.055, "dopants": {"Al": {"effective_coordination_number": 4.19, "oxygen_bond_angstrom": 1.79, "share_of_its_oxygens_on_Si": 0.3, "share_of_its_oxygens_on_Hf": 0.7}, "La": {"effective_coordination_number": 4.73, "oxygen_bond_angstrom": 2.398, "share_of_its_oxygens_on_Si": 0.3, "share_of_its_oxygens_on_Hf": 0.7}}, "Si_O_Si_bridges": 42, "oxygens_on_one_Si": 12, "O_O_bonds": 0}, "structure_from_the_learned_potentials": {"cell_angstrom": [10.5, 10.5, 29.0], "elements": "O O Si O Si O O O O O Si Si O O O O O O O Si O O Si O O O O O Si O O O O Si O Si O Si O O Si O O O Si O O O Si O Si Si Si Si Si O O O O O O O O O Si Si Si Si O Si O Si O O O Hf O O O O O O O Hf Hf O O O O O Hf Hf O O O O O O Hf Hf O O Hf O Hf O O Hf Hf O Hf Hf O O Hf O Hf O O Hf O O O O O O Hf O Hf O O Hf O O O Hf O Hf Hf O O Hf Hf O Al La O Al O O O La O O Al O O Al O O O Al O Al", "tags": "11101100100001111100010011001010101110101001101101000000001100000111111121221212111222211121221111211111122112211222122221212222112211121122211211111111111111111111", "positions_angstrom": [[6.069, 1.867, 10.225], [10.277, 4.671, 9.631], [2.339, 0.427, 9.599], [2.556, 7.418, 8.808], [4.981, 1.07, 11.123], [0.095, 2.12, 16.276], [2.048, 0.667, 7.982], [3.734, 3.728, 6.048], [1.613, 9.519, 9.964], [0.396, 8.59, 7.764], [4.088, 7.032, 8.458], [5.14, 9.681, 6.929], [4.251, 5.845, 7.371], [7.713, 7.277, 13.439], [10.37, 10.161, 14.525], [10.353, 1.337, 12.497], [0.083, 7.338, 9.968], [1.111, 5.865, 11.754], [7.866, 5.01, 7.659], [4.957, 4.532, 6.732], [5.914, 10.472, 8.131], [8.038, 0.117, 9.647], [1.022, 4.642, 8.622], [4.654, 8.32, 7.668], [8.443, 2.578, 11.046], [6.401, 8.682, 10.17], [7.579, 8.41, 7.96], [7.849, 2.363, 8.398], [1.375, 1.786, 12.2], [9.134, 9.117, 5.887], [4.255, 1.915, 12.268], [1.551, 3.405, 7.71], [7.128, 4.399, 9.983], [1.189, 8.236, 9.112], [3.207, 1.189, 15.796], [10.344, 5.919, 10.723], [6.531, 6.352, 11.476], [7.139, 3.821, 8.478], [2.256, 4.694, 9.76], [9.204, 5.132, 5.516], [2.213, 4.696, 11.417], [6.347, 9.361, 5.854], [3.873, 10.435, 6.256], [1.608, 3.392, 12.219], [6.816, 5.946, 13.008], [7.524, 7.031, 5.773], [7.29, 4.373, 12.782], [3.899, 0.409, 10.05], [2.306, 0.413, 6.398], [5.885, 0.021, 11.934], [7.704, 5.474, 6.11], [7.001, 9.549, 8.954], [0.225, 5.644, 5.904], [2.143, 3.384, 6.168], [7.676, 8.526, 6.334], [5.615, 3.677, 7.949], [6.231, 4.824, 5.704], [2.024, 1.841, 5.664], [4.666, 6.798, 9.918], [1.642, 1.456, 10.629], [0.423, 7.21, 5.448], [0.58, 5.734, 7.497], [1.295, 9.807, 5.732], [1.266, 4.502, 5.339], [0.193, 8.676, 6.172], [5.614, 7.544, 10.977], [8.007, 4.157, 11.315], [7.65, 1.68, 9.893], [9.038, 5.444, 11.522], [9.142, 2.679, 15.611], [8.306, 10.11, 12.871], [9.417, 0.531, 13.54], [9.134, 6.915, 21.826], [9.185, 5.264, 17.796], [7.384, 9.668, 23.6], [5.637, 8.379, 23.22], [3.878, 0.621, 19.962], [2.139, 4.396, 21.637], [5.819, 7.431, 19.035], [3.888, 1.985, 23.659], [5.483, 5.795, 13.927], [6.344, 5.25, 17.488], [3.606, 5.066, 12.105], [9.141, 3.137, 23.224], [0.386, 0.552, 22.126], [5.642, 4.387, 21.64], [0.39, 1.986, 23.653], [7.791, 9.009, 15.347], [0.545, 3.257, 19.089], [7.835, 2.901, 16.67], [9.135, 8.38, 23.219], [10.454, 6.894, 17.54], [3.882, 9.67, 23.594], [7.386, 7.228, 23.647], [5.149, 1.123, 17.608], [8.741, 0.509, 17.55], [3.826, 5.561, 19.936], [7.534, 5.426, 20.036], [7.386, 5.796, 22.12], [7.07, 1.64, 18.29], [8.553, 7.956, 17.711], [7.676, 6.298, 15.75], [5.502, 9.415, 19.46], [1.596, 5.515, 17.587], [1.981, 9.68, 19.308], [3.883, 7.23, 23.646], [3.886, 4.425, 23.592], [1.453, 0.218, 15.56], [2.055, 4.688, 19.37], [0.382, 9.671, 23.591], [3.885, 5.799, 22.12], [6.488, 7.309, 17.081], [5.742, 3.027, 19.165], [7.39, 1.983, 23.661], [3.887, 0.552, 22.132], [0.388, 4.426, 23.588], [4.448, 9.997, 16.41], [5.64, 9.638, 21.642], [2.137, 6.918, 21.822], [5.641, 3.134, 23.227], [2.139, 1.666, 21.838], [6.941, 0.327, 19.805], [5.636, 6.912, 21.83], [3.776, 9.254, 18.306], [2.134, 9.642, 21.636], [9.138, 4.391, 21.637], [2.139, 3.137, 23.222], [5.639, 1.662, 21.845], [6.522, 9.443, 13.388], [2.658, 9.173, 15.57], [9.137, 1.666, 21.84], [7.388, 0.549, 22.133], [0.339, 5.68, 19.987], [10.288, 7.354, 15.643], [1.354, 0.255, 17.625], [2.135, 8.382, 23.216], [4.123, 3.156, 14.577], [5.715, 5.074, 19.395], [0.385, 5.801, 22.115], [7.391, 4.424, 23.595], [9.13, 9.641, 21.64], [9.285, 4.392, 19.597], [10.362, 1.495, 18.43], [0.387, 7.23, 23.642], [8.68, 7.496, 14.929], [2.267, 3.727, 16.059], [8.641, 2.522, 19.213], [8.15, 9.496, 16.998], [5.049, 8.16, 12.407], [2.155, 1.111, 13.526], [9.311, 4.23, 15.294], [3.44, 7.481, 14.13], [0.498, 0.449, 19.977], [6.401, 9.496, 17.521], [3.946, 1.501, 13.991], [8.665, 1.646, 14.482], [3.104, 3.216, 18.354], [4.186, 4.621, 13.694], [5.053, 8.03, 15.831], [0.963, 8.184, 18.689], [5.143, 0.062, 14.501], [8.009, 4.764, 16.525], [2.943, 5.443, 14.756], [4.263, 2.014, 18.867]]}, "structure_after_r2SCAN": {"cell_angstrom": [10.5, 10.5, 29.0], "elements": "O O Si O Si O O O O O Si Si O O O O O O O Si O O Si O O O O O Si O O O O Si O Si O Si O O Si O O O Si O O O Si O Si Si Si Si Si O O O O O O O O O Si Si Si Si O Si O Si O O O Hf O O O O O O O Hf Hf O O O O O Hf Hf O O O O O O Hf Hf O O Hf O Hf O O Hf Hf O Hf Hf O O Hf O Hf O O Hf O O O O O O Hf O Hf O O Hf O O O Hf O Hf Hf O O Hf Hf O Al La O Al O O O La O O Al O O Al O O O Al O Al", "tags": "11101100100001111100010011001010101110101001101101000000001100000111111121221212111222211121221111211111122112211222122221212222112211121122211211111111111111111111", "positions_angstrom": [[6.061, 1.866, 10.226], [10.278, 4.669, 9.632], [2.33, 0.424, 9.582], [2.556, 7.418, 8.808], [4.944, 1.08, 11.095], [-0.096, 2.15, 16.152], [2.048, 0.667, 7.982], [3.734, 3.728, 6.048], [1.615, 9.515, 9.971], [0.396, 8.59, 7.764], [4.088, 7.032, 8.458], [5.14, 9.681, 6.929], [4.251, 5.845, 7.371], [7.68, 7.268, 13.366], [10.248, 10.144, 14.422], [10.284, 1.275, 12.372], [0.091, 7.338, 9.975], [1.115, 5.863, 11.751], [7.866, 5.01, 7.659], [4.957, 4.532, 6.732], [5.914, 10.472, 8.131], [8.035, 0.114, 9.648], [1.022, 4.642, 8.622], [4.654, 8.32, 7.668], [8.439, 2.572, 11.036], [6.394, 8.679, 10.162], [7.579, 8.41, 7.96], [7.849, 2.363, 8.398], [1.296, 1.777, 12.132], [9.134, 9.117, 5.887], [4.175, 1.912, 12.221], [1.551, 3.405, 7.71], [7.131, 4.397, 9.978], [1.189, 8.236, 9.112], [3.063, 1.177, 15.72], [10.34, 5.917, 10.724], [6.528, 6.335, 11.432], [7.139, 3.821, 8.478], [2.25, 4.693, 9.752], [9.204, 5.132, 5.516], [2.187, 4.667, 11.403], [6.347, 9.361, 5.854], [3.873, 10.435, 6.256], [1.504, 3.388, 12.183], [6.786, 5.933, 12.967], [7.524, 7.031, 5.773], [7.253, 4.358, 12.752], [3.888, 0.404, 10.015], [2.306, 0.413, 6.398], [5.808, 0.011, 11.908], [7.704, 5.474, 6.11], [7.001, 9.549, 8.954], [0.225, 5.644, 5.904], [2.143, 3.384, 6.168], [7.676, 8.526, 6.334], [5.615, 3.677, 7.949], [6.231, 4.824, 5.704], [2.024, 1.841, 5.664], [4.659, 6.776, 9.91], [1.625, 1.475, 10.574], [0.423, 7.21, 5.448], [0.58, 5.734, 7.497], [1.295, 9.807, 5.732], [1.266, 4.502, 5.339], [0.193, 8.676, 6.172], [5.614, 7.528, 10.948], [8.007, 4.146, 11.31], [7.64, 1.674, 9.889], [9.045, 5.425, 11.53], [8.961, 2.683, 15.454], [8.218, 10.06, 12.758], [9.316, 0.504, 13.412], [8.848, 6.935, 21.685], [8.949, 5.222, 17.665], [7.098, 9.688, 23.458], [5.351, 8.399, 23.079], [3.612, 0.631, 19.831], [1.852, 4.415, 21.495], [5.571, 7.416, 18.904], [3.602, 2.005, 23.517], [5.441, 5.786, 13.863], [6.114, 5.226, 17.339], [3.593, 4.99, 12.074], [8.854, 3.156, 23.083], [0.1, 0.571, 21.984], [5.356, 4.407, 21.498], [0.104, 2.005, 23.512], [7.658, 9.01, 15.273], [0.298, 3.25, 19.03], [7.639, 2.864, 16.506], [8.849, 8.4, 23.077], [10.252, 6.858, 17.508], [3.595, 9.689, 23.453], [7.099, 7.247, 23.505], [4.933, 1.084, 17.529], [8.537, 0.5, 17.446], [3.56, 5.566, 19.804], [7.261, 5.426, 19.896], [7.1, 5.816, 21.979], [6.858, 1.638, 18.156], [8.344, 7.931, 17.639], [7.514, 6.31, 15.657], [5.278, 9.41, 19.337], [1.37, 5.47, 17.462], [1.758, 9.712, 19.19], [3.597, 7.249, 23.505], [3.6, 4.444, 23.451], [1.317, 0.202, 15.459], [1.8, 4.669, 19.257], [0.096, 9.69, 23.449], [3.598, 5.818, 21.979], [6.31, 7.287, 16.974], [5.518, 3.032, 19.02], [7.104, 2.003, 23.52], [3.6, 0.571, 21.991], [0.102, 4.446, 23.446], [4.276, 9.974, 16.309], [5.354, 9.658, 21.5], [1.851, 6.937, 21.681], [5.354, 3.153, 23.085], [1.853, 1.685, 21.697], [6.706, 0.341, 19.689], [5.35, 6.931, 21.688], [3.565, 9.245, 18.188], [1.847, 9.661, 21.495], [8.852, 4.41, 21.495], [1.853, 3.157, 23.081], [5.353, 1.682, 21.704], [6.447, 9.432, 13.354], [2.508, 9.154, 15.434], [8.851, 1.686, 21.699], [7.102, 0.568, 21.992], [0.067, 5.705, 19.825], [10.145, 7.338, 15.617], [1.15, 0.271, 17.511], [1.849, 8.401, 23.074], [4.09, 3.13, 14.554], [5.453, 5.079, 19.248], [0.099, 5.82, 21.973], [7.104, 4.444, 23.453], [8.844, 9.66, 21.498], [9.018, 4.385, 19.47], [10.143, 1.509, 18.301], [0.1, 7.25, 23.501], [8.567, 7.496, 14.878], [2.139, 3.712, 15.956], [8.401, 2.525, 19.075], [7.964, 9.477, 16.936], [5.014, 8.137, 12.361], [2.062, 1.118, 13.463], [9.089, 4.235, 15.133], [3.319, 7.46, 14.001], [0.238, 0.451, 19.842], [6.211, 9.48, 17.417], [3.869, 1.492, 13.943], [8.542, 1.64, 14.309], [2.877, 3.203, 18.252], [4.174, 4.59, 13.669], [4.91, 8.031, 15.696], [0.782, 8.188, 18.588], [5.046, 0.072, 14.445], [7.796, 4.74, 16.375], [2.902, 5.419, 14.683], [4.05, 2.009, 18.751]]}, "run_times": ["melt and quench of 2 cells with the learned potential PET-MAD, 64 runs (164 atoms): 3,128 to 5,920 s each on 4 vCPUs (AMD EPYC).", "r²SCAN relaxation, 128 runs (164 atoms): 128 to 1,549 s each on 16 vCPUs (AMD EPYC, Intel Xeon).", "HSE06 single point, 4 runs (164 atoms): 584 to 747 s each on 16 vCPUs (Intel Xeon)."]}